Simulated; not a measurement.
{"formula": "Ba2AuScO6", "space_group": "R-3m", "property": "Bader charges", "method": {"name": "r²SCAN, with Bader's analysis of the density", "program": "our DFT code", "known_error": "In our tests on over 100 crystals, our DFT code's and VASP's mean charges of an element differed by 0.01 e in the median, and by about 0.3 e at most, in perchlorates, where our DFT code's match a calculation with all the electrons."}, "notes": ["Sites are numbered by element in the order of the structure's list, and are given only where an element's atoms differ by 0.05 e or more.", "A Bader charge is not an oxidation state: in a salt it's usually smaller, and in an alloy it also counts how the atoms share the space.", "Our own script averages the atoms' charges, and gives any maximum of the density on a bond between two like atoms of a non-metal or metalloid to those atoms.", "The values leave out spin–orbit coupling.", "The remaining notes are on the crystal's structure and ground state.", "In our tests on compounds of Rh, Ir, Pd, Pt or Au with oxygen or a halogen, the gap in r²SCAN was typically 30 to 50% narrower than HSE06's, which may itself be too wide."], "values": {"mean_charges_e": {"Ba": 1.62, "Au": 1.67, "Sc": 2.04, "O": -1.16}, "charges_of_unlike_sites_e": {"Au1": 1.78, "Au2": 1.55}, "mean_basin_volumes_Å3": {"Ba": 22.8, "Au": 11.5, "Sc": 8.1, "O": 13.2}}, "structure": {"cell": {"a": 5.856, "c": 29.203}, "sites": [["Ba", "6c", 0, 0, 0.1302], ["Ba", "6c", 0, 0, 0.2852], ["Au", "3a", 0, 0, 0], ["Au", "3b", 0, 0, 0.5], ["Sc", "6c", 0, 0, 0.4065], ["O", "18h", 0.1554, 0.8446, 0.4573], ["O", "18h", 0.161, 0.839, 0.0388]], "relaxed_in": "r²SCAN", "starting_structure": "a calculated one from the Alexandria database"}, "ground_state": {"method": "r²SCAN", "program": "our DFT code", "energy_above_hull_meV_per_atom": 21, "magnetic_order": "none"}, "run_times": {"this_property": ["Our DFT code, r²SCAN single point with Bader charges (20 atoms, 196 k-points): 30 s on 4 vCPUs (AMD EPYC)."]}}